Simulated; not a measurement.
{"formula": "CaCu3Mn3RuO12", "space_group": "R-3", "property": "magnetic ground state among collinear orders", "method": {"name": "r²SCAN+U (U = 1.7 eV on Mn)", "program": "dft", "known_error": "On oxides and halides with a U in our tests, it told rightly whether a magnet has a net moment or is an antiferromagnet in 158 of 184, missed measured ordered moments by 0.3 μB on average, and gave an order to 10 of 11 that really have none. Its competing phases and elements may have used any of our builds. Put on one zero, their energies agreed within 0.13 meV per atom in nine of ten, but about one magnetic run in fifty ended in another state."}, "notes": ["The moments are spins alone, and a site's is that within a sphere whose radius is about 0.4 of its atom's shortest bond. That holds only a third to three quarters of a 4d or 5d ion's spin.", "A label such as O2 counts that element's sites, in the structure's order.", "The polarisation is averaged over about 0.1 eV.", "Moments that are too large can reverse the polarisation's sign, as they do in iron.", "r²SCAN binds monovalent Cu in oxides too weakly against divalent Cu and the metal, by about 0.1 eV for each Cu atom in our test against measurement. So it makes Cu₂O unstable against CuO and Cu, though the real one is stable."], "caution": "Some of these results are doubtful; see the notes after them.", "values": {"magnetic_order": "ferrimagnetic", "kind_of_order_is_decided_in_this_method": true, "net_moment_μB_per_formula_unit": 9.83, "magnetisation_T": 0.59, "site_moments_μB": {"Cu": -0.53, "Mn": 2.93, "Ru": 1.24, "O2": -0.07}, "spin_polarisation_at_fermi_level_percent": 25, "list_of_orders": [{"order": "parallel spins on Mn and Ru with Cu opposed", "energy_meV_per_magnetic_atom": 0}, {"order": "Mn opposed to Ru (spins opposed in none of the Mn–Mn pairs at 3.65 Å and all of the Mn–Ru pairs at 3.65 Å)", "energy_meV_per_magnetic_atom": 13.7}, {"order": "spins opposed in 2/3 of the Mn–Mn pairs at 3.65 Å and 2/3 of the Mn–Ru pairs at 3.65 Å", "energy_meV_per_magnetic_atom": 26}, {"order": "spins opposed in all of the Mn–Mn pairs at 3.65 Å and all of the Mn–Ru pairs at 3.65 Å", "energy_meV_per_magnetic_atom": 31}, {"order": "Mn opposed to Ru (spins opposed in none of the Mn–Mn pairs at 3.65 Å and all of the Mn–Ru pairs at 3.65 Å) (0.6 μB on Cu)", "energy_meV_per_magnetic_atom": 34}]}, "structure": {"cell": {"a": 10.316, "c": 6.311}, "sites": [["Ca", "3a", 0, 0, 0], ["Cu", "9e", 0.5, 0, 0], ["Mn", "9d", 0.5, 0, 0.5], ["Ru", "3b", 0, 0, 0.5], ["O", "18f", 0.0177, 0.1618, 0.6805], ["O", "18f", 0.0423, 0.2625, 0.0846]], "relaxed_in": "r²SCAN+U (U = 1.7 eV on Mn)", "starting_structure": "a calculated one from the Materials Project"}, "ground_state": {"method": "r²SCAN+U", "program": "dft", "energy_above_hull_meV_per_atom": 13}, "notes_on_the_results": {"notes": ["By their coarse meshes of k-points, the list's energies can be several meV off.", "Spins are opposed in all of the Cu–Mn pairs at 3.16 Å and in all of the Cu–Ru pairs at 3.16 Å. The pairs that O bridges at over 140° are Mn–O–Mn at 3.65 Å (140°), all parallel; and Mn–O–Ru at 3.65 Å (140°), all parallel.", "This is the lowest state found from 12 collinear starts. The list's distances and energies, per Cu or Mn or Ru atom, are from rougher runs with fewer k-points, on the structure relaxed from parallel spins. With the two compared states relaxed and with the full k-points, the best other state whose large spins aren't parallel lies 14.1 meV per Cu or Mn or Ru atom higher. The list leaves out further states, from +29 up.", "The electrons with a U may settle in several states, and this is the lowest that a search found in this cell.", "It isn't a half-metal: the minority spin has a gap of 0.22 eV, but the Fermi level lies 0.18 eV above it.", "The crystal comes out as a metal with its U, which suits insulators: a U favours moments, and an order of charges or orbitals that would open a gap can be missed.", "The ground state leaves out spin–orbit coupling, which is strong on Ru, and can change or remove the moments, and with them the order and any gap."]}}